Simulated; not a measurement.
{"formula": "TaMoNi6", "space_group": "Pmm2", "property": "optical response and colour of a metal", "method": {"name": "r²SCAN", "program": "dft", "known_error": "In our tests on 21 metals, its reflectance near 633 nm missed the measured one by 4 percentage points in the median, but by 19 to 28 in copper, TiN and AuAl₂, and in an earlier test by 38 in VN."}, "notes": ["The spectrum is that of independent particles, without local fields or spin–orbit coupling. The free electrons' damping isn't calculated, but taken as 0.1 eV. The transitions between bands are smeared by 0.1 eV, and their lifetimes, which would smooth peaks and dips, are left out.", "A reflectance is a flat surface's at normal incidence, and the colour is that of its mirror reflection in daylight. They and ε are means over polarisations. The film is free-standing and has that mean ε, and the sunlight is AM1.5G. The sphere is far smaller than the wavelength, and a value for a range is a mean over photon energy.", "The lowest plasmon is taken as the first energy at which ε₁ rises through zero with an ε₂ under 2, or under 5 if that zero is sharp. The strongest peak of energy loss can lie far higher. Over 8 eV ε₁ often grazes zero, so the plasmon can be many eV wide, and another zero could have counted. Its energy hasn't been tested against measurement."], "structure": {"cell": {"a": 4.207, "b": 5.017, "c": 4.457}, "sites": [["Ta", "1a", 0, 0, 0], ["Mo", "1d", 0.5, 0.5, 0.3048], ["Ni", "1b", 0, 0.5, 0.9867], ["Ni", "1c", 0.5, 0, 0.3323], ["Ni", "2g", 0, 0.2552, 0.4932], ["Ni", "2h", 0.5, 0.2541, 0.8106]], "relaxed_in": "r²SCAN", "starting_structure": "a calculated one from the Materials Project"}, "values": {"unscreened_plasma_energy_of_free_electrons_eV": 3.23, "least_unscreened_plasma_energy_over_polarisations_eV": 2.21, "polarisation_of_plasmon_and_onset": "along b", "lowest_plasmon_eV": 10.12, "interband_onset_eV": null, "reflectance_percent": {"450 nm": 61, "550 nm": 60, "633 nm": 60, "650 nm": 60}, "permittivity_at_633_nm": {"ε1": 7.8, "ε2": 37}, "interband_ε2": {"0.5 eV": 43, "0.75 eV": 41, "1 eV": 40, "1.25 eV": 42, "1.5 eV": 39, "2 eV": 36, "3 eV": 27, "5 eV": 9.6}, "colour_CIELAB": {"L*": 82, "a*": 1, "b*": -1, "C*": 1}, "sunlight_absorbed_by_an_opaque_piece_percent": 39, "daylight_through_a_10_nm_film_percent": 12, "width_of_hyperbolic_range_eV": 0.0, "absorption_of_a_small_sphere_in_water_um2_per_um3": {"400 to 700 nm": 8.0, "700 to 1350 nm": 3.0}, "mean_interband_ε2_from_800_to_2500_nm": 40}, "ground_state": {"method": "r²SCAN", "program": "dft", "energy_above_hull_meV_per_atom": 0, "magnetic_order": "none"}, "notes_on_the_results": {"notes": ["The free electrons' plasma energy is 3.23 eV (2.7 along a, 4.4 along b and 2.2 along c). The plasmon is given for light polarised along b, where the crystal conducts best. That polarisation's ε₁ first rises through zero at 0.64 eV, but with an ε₂ of 56 that is too damped to count as a plasmon. The lowest zero that is sharp, or has little loss, is the plasmon at 10.12 eV.", "For light polarised along b, the ε₂ of the transitions between bands is already over 1 at 0.3 eV, the lowest energy that is looked at, so no onset is given. A clear window, in which it stays under 1 just above the plasmon, is looked for only where the plasmon lies under 5 eV.", "At 633 nm, depending on the polarisation, it reflects 59% along a, 61% along b and 62% along c, a contrast of 3 points.", "The absorption of a small sphere of it in water has no strong, clear peak between 0.5 and 5 eV, but rises to 51 μm² per μm³ by 5 eV. The sphere's plasmon needs ε₁ near −3.5 and a small ε₂.", "From 2.45 eV to 2.85 eV, ε₁ is negative for one polarisation and positive for another, and that is the widest of several such stretches. But to count as hyperbolic it has to be larger in size than ε₂ in both, and no such range is 0.05 eV wide. Within that stretch it comes nearest at 2.72 eV, where ε is 3.7 + 28i along a, −5.1 + 30i along b and −1.8 + 34i along c."]}, "run_times": {"this_property": ["r²SCAN single point with independent-particle optics (8 atoms, 588 k-points, 71 empty bands, k·p interpolation between the k-points): 66 min on 4 vCPUs (AMD EPYC)."]}}